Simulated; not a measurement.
{"formula": "Ba3TaN3Cl2", "space_group": "P6_3cm", "property": "effective masses", "method": {"name": "r²SCAN without spin–orbit coupling or phonons, as the bare bands' conductivity masses, averaged over each edge's carriers at 300 K", "program": "The DFT code and BoltzTraP2 26.3.1", "known_error": "We have no test on bands as narrow as its holes', whose masses depend strongly on the functional, and whose real carriers often hop as small polarons, while in our tests the electrons' masses of 12 semiconductors were 8% off HSE06's."}, "notes": ["A carrier's mass is the harmonic mean over directions.", "The distance to the next band is the least at one k-point, among the states within 0.1 eV of the edge.", "A density-of-states mass gives the effective density of states at 300 K, and can lie under the conductivity mass where a band isn't parabolic.", "The remaining notes are on the crystal's structure and ground state.", "The gap in r²SCAN is typically 20 to 30% too narrow, by our tests."], "structure": {"cell": {"a": 15.079, "c": 6.407}, "sites": [["Ba", "6c", 0.1992, 0, 0], ["Ba", "12d", 0.1595, 0.4695, 0.4308], ["Ta", "6c", 0.423, 0, 0.9657], ["N", "6c", 0.4871, 0, 0.6896], ["N", "12d", 0.1143, 0.4035, 0.0072], ["Cl", "2a", 0, 0, 0.2488], ["Cl", "4b", "1/3", "2/3", 0.1893], ["Cl", "6c", 0.2293, 0, 0.4962]], "relaxed_in": "r²SCAN", "starting_structure": "a calculated one from the Materials Project"}, "values": {"electron_mass_mₑ": 1.3, "electron_masses_by_direction_mₑ": {"in the ab plane": 2.6, "along c": 0.62}, "electron_density_of_states_mass_mₑ": 1.9, "effective_density_of_conduction_states_at_300_K_per_cm3": 6.3e+19, "conduction_bottom_at": "K", "distance_to_the_next_conduction_band_eV": 0.24, "hole_mass_mₑ": 3.4, "hole_masses_by_direction_mₑ": {"in the ab plane": 3.2, "along c": 3.6}, "hole_density_of_states_mass_mₑ": 2.4, "effective_density_of_valence_states_at_300_K_per_cm3": 9.3e+19, "valence_top_at": "Γ", "distance_to_the_next_valence_band_eV": 0.02}, "ground_state": {"method": "r²SCAN", "program": "dft", "energy_above_hull_meV_per_atom": 0, "magnetic_order": "none"}, "run_times": {"this_property": ["r²SCAN single point with band energies, 5 runs (54 atoms, 16 k-points): from 33 s (bands at 12 k-points) to 6.5 min (bands at 320 k-points) on 16 vCPUs (AMD EPYC), summing to 16 min.", "BoltzTraP2, band interpolation and Boltzmann transport (54 atoms, 13 bands, 102 irreducible k-points): 4 s on 4 vCPUs (AMD EPYC).", "Together these used 4.3 vCPU-hours."]}}